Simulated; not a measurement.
{"formula": "MgNiIrZn", "space_group": "F-43m", "property": "plasma frequency and Fermi velocity", "method": {"name": "r²SCAN", "program": "The DFT code and BoltzTraP2 26.3.1", "known_error": "In our tests on 28 metals, its plasma frequencies missed the measured ones by 13% in the median and were mostly too high, most of all in the magnets Fe and FeSn, at 1.7 and 2.6 times the measured."}, "notes": ["BoltzTraP2 interpolated the bands from 145 irreducible k-points. The sums over the Fermi surface are at 300 K, without spin–orbit coupling. The plasma frequency is Drude's, unscreened. All electrons are taken to have one mean free path λ, which isn't calculated. Correlations that make electrons heavier are left out."], "structure": {"cell": {"a": 5.975}, "sites": [["Mg", "4a", 0, 0, 0], ["Ni", "4c", 0.25, 0.25, 0.25], ["Ir", "4d", 0.75, 0.75, 0.75], ["Zn", "4b", 0.5, 0.5, 0.5]], "relaxed_in": "r²SCAN", "starting_structure": "a calculated one from the Alexandria database"}, "values": {"plasma_frequency_eV": 5.86, "rms_fermi_velocity_1e5_m_per_s": 6.82, "resistivity_times_mean_free_path_1e-16_ohm_m2": 10.6}, "ground_state": {"method": "r²SCAN", "program": "dft", "energy_above_hull_meV_per_atom": 82, "magnetic_order": "none"}, "notes_on_the_results": {"notes": ["On their own k-mesh, these sums have 0.38 states per eV and atom at the Fermi level."]}, "run_times": {"this_property": ["r²SCAN single point with band energies, 3 runs (4 atoms, 9×9×9 k-mesh): from 7 s (bands at 56 k-points) to 14 s (bands at 320 k-points) on 4 vCPUs (AMD EPYC), summing to 30 s.", "BoltzTraP2, band interpolation and Boltzmann transport, 2 runs (4 atoms, 4 bands): 9 s (145 irreducible k-points) and 11 s (56 irreducible k-points) on 4 vCPUs (Intel Xeon).", "Together these used 3.3 vCPU-minutes."]}}